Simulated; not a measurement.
{"formula": "RbKPaBr6", "space_group": "P-31c", "property": "magnetic ground state among collinear orders", "method": {"name": "r²SCAN+rVV10", "program": "dft", "known_error": "On compounds of Ce, Yb and the actinides in our tests, it told rightly whether a magnet has a net moment or is an antiferromagnet in 29 of 41, and gave moments to 30 of 43 that have no magnetic order. Its competing phases and elements may have used any of our builds. Put on one zero, their energies agreed within 0.13 meV per atom in nine of ten, but about one magnetic run in fifty ended in another state."}, "notes": ["The moments are spins alone, and a site's is that within a sphere whose radius is about 0.4 of its atom's shortest bond.", "The values with spin–orbit coupling rest on a further run, with no atom moved and the spins started along c. All the others leave it out.", "Few compounds of Pa have been made, so a missing competing phase is likelier than usual.", "A partly filled 5f shell has several states in r²SCAN, and a calculation can end in one that is up to 0.1 eV per atom above the lowest, with another gap and another ranking of the magnetic orders.", "The moments on protactinium are the spins alone, without the orbital moment, which opposes the spin and is usually as large or larger. The real moments on protactinium, and their order, may be quite different, or they may vanish.", "r²SCAN puts the filled 5f levels of protactinium too high and the empty ones too low, so the real gap may be much wider than r²SCAN's, as it was by 1.5 to 2 eV in our tests of three dioxides.", "With spin–orbit coupling a gap in r²SCAN+rVV10 is usually too narrow, so it needn't be nearer the real one than the gap without."], "caution": "Some of these results are doubtful; see the notes after them.", "values": {"magnetic_order": "ferromagnetic", "kind_of_order_is_decided_in_this_method": false, "net_moment_μB_per_formula_unit": 1.0, "magnetisation_T": 0.032, "site_moments_μB": {"Pa": 0.97}, "with_spin_orbit": {"sizes_of_spin_moments_μB": {"Pa": 0.9}, "net_spin_moment_μB_per_formula_unit": 0.94}, "without_it_on_the_same_k_points": {"sizes_of_spin_moments_μB": {"Pa": 0.97}, "net_spin_moment_μB_per_formula_unit": 1.0}}, "structure": {"cell": {"a": 8.044, "c": 13.056}, "sites": [["Rb", "2b", 0, 0, 0], ["K", "2c", "1/3", "2/3", 0.25], ["Pa", "2d", "2/3", "1/3", 0.25], ["Br", "12i", 0.0424, 0.3867, 0.6266]], "relaxed_in": "r²SCAN+rVV10", "starting_structure": "a calculated one from the Alexandria database"}, "ground_state": {"method": "r²SCAN+rVV10", "program": "dft", "energy_above_hull_meV_per_atom": 43}, "notes_on_the_results": {"notes": ["The magnetic order is undecided, since the lowest states are too close to rank with confidence. One of them has opposed spins and no net moment, and the values are for another. The spins lie 8.0 Å or more apart and hardly couple, so they would be paramagnetic at all but the lowest temperatures.", "This is the lowest state found from 11 collinear starts. With the full k-points, and relaxed only where that promised a gain, the best other state, in which the share of Pa–Pa pairs that are opposed is all at 8.01 Å, lies within 0.1 meV per Pa of it."]}}